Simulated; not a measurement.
{"formula": "Pr2ReC2", "space_group": "Pnma", "property": "Bader charges", "method": {"name": "r²SCAN, with Bader's analysis of the density", "program": "our DFT code", "known_error": "In our tests on ten compounds of lanthanides with 4f in the core, our DFT code's charge on the lanthanide was 0.03 to 0.08 e higher than VASP's, and no other element's differed by more."}, "notes": ["Sites are numbered by element in the order of the structure's list, and are given only where an element's atoms differ by 0.05 e or more.", "A Bader charge is not an oxidation state: in a salt it's usually smaller, and in an alloy it also counts how the atoms share the space.", "Our own script averages the atoms' charges, and gives any maximum of the density on a bond between two like atoms of a non-metal or metalloid to those atoms.", "Electrons between the atoms, as in an electride, count as an atom's unless the density has a maximum there.", "The values leave out spin–orbit coupling.", "The remaining notes are on the crystal's structure and ground state.", "Pr is calculated as trivalent, with its 4f electrons held in the core, so their moment and levels are left out. Its PAW file is pslibrary's, regenerated with an added f projector that was set by agreement with VASP.", "The ground state's values with spin–orbit coupling are our DFT code's without it, plus the changes that VASP finds in r²SCAN, since our DFT code can't add it with our PAW files that hold 4f electrons in the core."], "structure": {"cell": {"a": 6.725, "b": 5.414, "c": 10.321}, "sites": [["Pr", "4c", 0.0264, 0.25, 0.2122], ["Pr", "4c", 0.1896, 0.25, 0.5498], ["Re", "4c", 0.2317, 0.25, 0.8549], ["C", "4c", 0.3081, 0.25, 0.0318], ["C", "4c", 0.4679, 0.25, 0.742]], "relaxed_in": "r²SCAN", "starting_structure": "a calculated one from the Materials Project"}, "values": {"mean_charges_e": {"Pr": 1.51, "Re": 0.19, "C": -1.61}, "charges_of_unlike_sites_e": {"Pr1": 1.43, "Pr2": 1.59, "C1": -1.67, "C2": -1.55}, "mean_basin_volumes_Å3": {"Pr": 20.6, "Re": 22.2, "C": 15.3}}, "ground_state": {"method": "r²SCAN", "program": "our DFT code", "energy_above_hull_meV_per_atom": 0, "magnetic_order_without_4f_moments": "none"}, "run_times": {"this_property": ["Our DFT code, r²SCAN single point with Bader charges (20 atoms, 240 k-points): 33 s on 16 vCPUs (AMD EPYC)."]}}